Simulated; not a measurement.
{"formula": "Rb2SbF5", "space_group": "Cmcm", "property": "electric field gradients and quadrupole couplings", "method": {"name": "r²SCAN", "program": "dft", "known_error": "In our tests on 74 crystals, 83 quadrupole couplings of various elements lay typically 10% from the measured ones, and within 25% four times in five, though small ones can be far off."}, "notes": ["The gradients are for atoms at rest. Vzz is the tensor's principal value of largest size. A coupling is the size of eQVzz/h, for the isotope's tabulated quadrupole moment Q (Stone, IAEA, INDC(NDS)-0833, 2021). A site's number counts its element's sites in the structure's order.", "Spin–orbit coupling is left out, which can move the gradients at and beside Sb. In our tests it moved some heavy elements' by next to nothing, and Bi's in Bi₂Se₃ by over half.", "The remaining notes are on the crystal's structure and ground state.", "The gap of a halide in r²SCAN is typically 25 to 35% too narrow, by our tests."], "caution": "Some of these results are doubtful; see the notes after them.", "structure": {"cell": {"a": 6.403, "b": 13.658, "c": 6.821}, "sites": [["Rb", "4c", 0, 0.0572, 0.25], ["Rb", "4c", 0, 0.7415, 0.25], ["Sb", "4c", 0, 0.411, 0.25], ["F", "4c", 0, 0.2673, 0.25], ["F", "16h", 0.2317, 0.3829, 0.0417]], "relaxed_in": "r²SCAN", "starting_structure": "a calculated one from the Materials Cloud three-dimensional crystals database, as copied in the data set Massive Atomic Diversity"}, "values": {"sites": {"Rb1": {"Vzz_1e21_V_per_m2": 2.12, "asymmetry": 0.86, "isotope": "87Rb", "quadrupole_coupling_size_MHz": 6.85, "highest_NQR_line_MHz": 3.83}, "Rb2": {"Vzz_1e21_V_per_m2": 1.02, "asymmetry": 0.32, "isotope": "87Rb", "quadrupole_coupling_size_MHz": 3.3, "highest_NQR_line_MHz": 1.68}, "Sb": {"Vzz_1e21_V_per_m2": -30.8, "asymmetry": 0.08, "Vzz_axis": "along b (towards a neighbouring F)", "isotope": "121Sb", "quadrupole_coupling_size_MHz": 404, "highest_NQR_line_MHz": 121}, "F1": {"Vzz_1e21_V_per_m2": 13.2, "asymmetry": 0.0}, "F2": {"Vzz_1e21_V_per_m2": 7.71, "asymmetry": 0.27}}}, "ground_state": {"method": "r²SCAN", "program": "dft", "energy_above_hull_meV_per_atom": 0, "magnetic_order": "none"}, "notes_on_the_results": {"notes": ["By Löwdin's projections, Sb's p orbital along the axis of Vzz holds 0.73 electrons, and the two across it 0.45 each on average. These counts move charge from anions to cations, so they compare only between sites with like neighbours, and to about 0.03 electron. In our tests such counts followed large changes of a gradient, but not always those of about 10%.", "Where the asymmetry is near 1, Vzz's sign and axis say little."]}, "run_times": {"this_property": ["r²SCAN single point with electric field gradients (16 atoms, 144 k-points): 28 s on 4 vCPUs (AMD EPYC).", "r²SCAN single point (16 atoms, 144 k-points): 23 s on 4 vCPUs (AMD EPYC).", "Together these used 3.4 vCPU-minutes."]}}